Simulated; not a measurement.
{"formula": "Zr4CTe5", "space_group": "C2/m", "property": "relaxed structure and formation energy", "method": {"name": "r²SCAN+rVV10", "program": "dft"}, "notes": ["A learned potential took the relaxation's first steps, and DFT finished it. No distortion of lower symmetry was looked for, except any that an order of spins or orbitals brings, so the crystal may be unstable against one.", "The values with spin–orbit coupling rest on a further run, with no atom moved. All the others leave it out.", "The hull is built from a list of measured and predicted phases of these elements, in the same method. Most of those were relaxed by a learned potential and then loosely by DFT, which in a few left the potential's cell as it was.", "In our tests the cohesive energies of 22 transition metals missed by 0.4 eV per atom on average, and a compound carries its elements' errors in proportion.", "The states at the Fermi level are averaged over about 0.1 eV.", "A label such as Zr1 counts that element's sites, in the structure's order.", "Our list of phases has no other structure of this formula, so none was compared."], "structure": {"cell": {"a": 17.272, "b": 3.727, "c": 7.909, "beta": 102.39}, "sites": [["Zr", "4i", 0.1373, 0, 0.0679], ["Zr", "4i", 0.4984, 0, 0.2028], ["C", "2a", 0, 0, 0], ["Te", "2c", 0, 0, 0.5], ["Te", "4i", 0.3279, 0, 0.184], ["Te", "4i", 0.3343, 0, 0.6535]], "relaxed_in": "r²SCAN+rVV10", "before_relaxation": {"source": "a calculated one from the Alexandria database", "space_group": "C2/m", "cell": {"a": 17.39, "b": 3.704, "c": 8.017, "beta": 102.03}, "sites": [["Zr", "4i", 0.1366, 0, 0.0659], ["Zr", "4i", 0.4979, 0, 0.1998], ["C", "2a", 0, 0, 0], ["Te", "2c", 0, 0, 0.5], ["Te", "4i", 0.3277, 0, 0.1859], ["Te", "4i", 0.3353, 0, 0.6547]]}}, "values": {"formation_energy_eV_per_atom": -0.993, "energy_above_hull_meV_per_atom": 75, "cohesive_energy_eV_per_atom": 5.41, "band_gap_eV": 0.0, "states_at_fermi_level_per_eV_per_atom": 0.53, "unenhanced_sommerfeld_coefficient_mJ_per_K2_per_mol_of_atoms": 1.24, "density_g_per_cm3": 6.78, "volume_Å3_per_atom": 24.87, "magnetic_order": "none", "formation_energy_with_spin_orbit_eV_per_atom": -0.991, "band_gap_with_spin_orbit_eV": 0.0, "states_at_fermi_level_with_spin_orbit_per_eV_per_atom": 0.54, "dimensions_of_bonding": 3, "is_polar": false, "nearest_neighbours_Å": {"Zr–C": 2.32, "Zr–Te": 2.85}, "neighbours": {"Zr1": "1 C at 2.32 Å, 5 Te (2 at 2.85, 2 at 2.88 and 1 at 3.22 Å) and 6 Zr (2 at 3.38, 2 at 3.39 and 2 at 3.73 Å) [ZrCTe₅ octahedron, uneven bonds, angles 77 to 101°]", "Zr2": "2 C at 2.46 Å (98° apart), 4 Te (1 at 2.87, 1 at 2.92 and 2 at 2.99 Å) and 5 Zr (1 at 3.22, 2 at 3.38 and 2 at 3.39 Å) [ZrC₂Te₄ octahedron, angles 77 to 98°]", "C": "6 Zr (2 at 2.32 and 4 at 2.46 Å)", "Te1": "4 Zr at 2.99 Å", "Te2": "4 Zr (2 at 2.88, 1 at 2.92 and 1 at 3.22 Å)", "Te3": "3 Zr (2 at 2.85 and 1 at 2.87 Å)"}, "lowest_mixture_of_other_formulas": [{"formula": "ZrTe2", "space_group": "P-3m1", "share_of_atoms": 0.6, "formation_energy_eV_per_atom": -1.057, "structure_is_from": "the Materials Project"}, {"formula": "Zr2CTe", "space_group": "P6_3/mmc", "share_of_atoms": 0.4, "formation_energy_eV_per_atom": -1.085, "structure_is_by_analogy": true}], "energy_above_that_mixture_meV_per_atom": 75}, "notes_on_the_results": {"notes": ["Through its 1 C and 5 Te, Zr1 shares edges with 8 Zr, and corners with 2 Zr (Zr–C/Te–Zr 167 to 180°). Through its 2 C and 4 Te, Zr2 shares edges with 8 Zr, and corners with 5 Zr (Zr–C/Te–Zr 167 to 180°).", "The formation energy is relative to ω-Zr (lower in r²SCAN+rVV10 than its usual form), graphite and trigonal Te.", "No lower state came from starting with parallel or opposed spins. The first, coarse run had moments, which died in the relaxation."], "on_the_method": {"known_error": "On compounds with a large volume per atom in our tests, it missed measured formation enthalpies by 0.06 eV per atom and volumes by 1.7% on average. Its competing phases and elements may have used any of our builds. Put on one zero, their energies agreed within 0.13 meV per atom in nine of ten, but about one magnetic run in fifty ended in another state."}}, "run_times": {"relaxation_and_ground_state": ["The learned potential PET-MAD, first guess at the structure, which DFT may not use (10 atoms): 13 s on 4 vCPUs (AMD EPYC).", "r²SCAN+rVV10 single point, 3 runs (10 atoms): from 16 s (36 k-points, spin-polarised) to 19 s (144 k-points, light settings) on 4 vCPUs (AMD EPYC), summing to 51 s.", "r²SCAN+rVV10 single point, 9 runs: from 9 s (10 atoms, 144 k-points, spin-polarised, light settings) to 21 s (20 atoms, 75 k-points, spin-polarised, light settings) on 16 vCPUs (AMD EPYC), summing to 2.0 min.", "r²SCAN+rVV10 relaxation, 2 runs (10 atoms, 160 k-points, spin-polarised, 6 steps): 28 to 30 s each on 16 vCPUs (AMD EPYC).", "r²SCAN+rVV10 single point with band energies (10 atoms, 192 k-points, bands at 282 k-points): 17 s on 16 vCPUs (AMD EPYC).", "r²SCAN+rVV10 single point with density of states (10 atoms, 96 k-points, 768-point k-mesh for the density of states): 15 s on 16 vCPUs (AMD EPYC).", "r²SCAN+rVV10+SOC single point with density of states (10 atoms, 96 k-points, 768-point k-mesh for the density of states): 61 s on 16 vCPUs (AMD EPYC).", "Together these used 77 vCPU-minutes."]}}